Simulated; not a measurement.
{"formula": "LiPu4F10", "space_group": "P-1", "property": "band gap", "method": {"name": "HSE06, without phonons or spin–orbit coupling", "program": "dft"}, "notes": ["HSE06 exaggerates a metal's splitting of the spins, and can make a half-metal of one that really has no such gap, or no moments.", "The calculation keeps the crystal's symmetry, so it could miss a gap that needs orbitals or charges to order, or atoms to pair.", "The remaining notes are on the crystal's structure and ground state.", "A partly filled 5f shell has several states in r²SCAN, and a calculation can end in one that is up to 0.1 eV per atom above the lowest, with another gap and another ranking of the magnetic orders. In our tests, r²SCAN's volumes for metals with moments on plutonium ran from 6% too small to 10% too large. An order of the 5f electrons can distort a crystal far more here than it really does: in our tests it strained a cubic one by 3.5%.", "The ground state's moments on plutonium are the spins alone, without the orbital moments that spin–orbit coupling brings. The real moments on plutonium, and their order, may be quite different, and in many such metals they vanish.", "DFT can miss strong correlation in the 5f bands of plutonium, so the real states at the Fermi level may be quite different.", "Without a U, r²SCAN can turn an insulating oxide or halide with moments into a metal.", "r²SCAN can give a metal moments that are too large, or that the real one lacks, and can choose the wrong order."], "caution": "Some of these results are doubtful; see the notes after them.", "structure": {"cell": {"a": 5.628, "b": 6.869, "c": 6.887, "alpha": 79.89, "beta": 68.42, "gamma": 67.73}, "sites": [["Li", "1a", 0, 0, 0], ["Pu", "2i", 0.1791, 0.4084, 0.1707], ["Pu", "2i", 0.3956, 0.8033, 0.3942], ["F", "2i", 0.0234, 0.0917, 0.2954], ["F", "2i", 0.1631, 0.2326, 0.8872], ["F", "2i", 0.2337, 0.5057, 0.5065], ["F", "2i", 0.3568, 0.7067, 0.0853], ["F", "2i", 0.4823, 0.1289, 0.3277]], "relaxed_in": "r²SCAN", "starting_structure": "a calculated one from the Alexandria database"}, "values": {"band_gap_eV": 0.0, "gap_of_one_spin_eV": 8.54}, "ground_state": {"method": "r²SCAN", "program": "dft", "energy_above_hull_meV_per_atom": 98, "band_gap_eV": 0.0, "band_gap_with_spin_orbit_eV": 0.0, "magnetic_order": "ferromagnetic", "kind_of_order_is_decided_in_this_method": false}, "notes_on_the_results": {"notes": ["The bands touch, cross or nearly do, so any gap is under 0.05 eV.", "The band edges aren't followed once the gap has closed, so how far the bands overlap or have crossed is unknown.", "It is a half-metal in HSE06: the minority spin has a gap of 8.54 eV, with the Fermi level about 8.0 eV above the gap's lower edge.", "In r²SCAN it is a half-metal too.", "The remaining notes are on the crystal's structure and ground state.", "The crystal's relaxation began in space group I4/m with 15 atoms in the primitive cell, and didn't keep that symmetry.", "The magnetic order is undecided, since the lowest states are too close to rank with confidence."], "on_the_method": {"known_error": "In our tests HSE06 and r²SCAN disagreed on which magnets are half-metals, as on Co₂MnSi and Co₂FeSi, and we have no test of one spin's gap against measurement."}}, "run_times": {"this_property": ["HSE06 single point with band energies, 4 runs (15 atoms, 75 k-points, bands at 17 k-points, spin-polarised): 21 to 49 min each on 16 vCPUs, summing to 2.6 h.", "PBEsol+U single point, 3 runs (15 atoms, 12 k-points, spin-polarised): 32 s to 4.1 min each on 4 vCPUs (Intel Xeon), summing to 5.2 min.", "PBEsol+U search for the lowest filling of the orbitals (15 atoms, 12 k-points, spin-polarised, light settings): 1.9 min on 4 vCPUs (Intel Xeon).", "Together these used 42 vCPU-hours."]}}